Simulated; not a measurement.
{"formula": "In2S3", "space_group": "P-3m1", "property": "effective masses", "method": {"name": "r²SCAN+rVV10 without spin–orbit coupling or phonons, as the bare bands' conductivity masses, averaged over each edge's carriers at 300 K", "program": "The DFT code and BoltzTraP2 26.3.1", "known_error": "In our tests against HSE06 with spin–orbit coupling, r²SCAN's mean masses were 8% off for the electrons of 12 semiconductors and 13% off for the holes of nine, which were mostly too light."}, "notes": ["A carrier's mass is the harmonic mean over directions.", "The distance to the next band is the least at one k-point, among the states within 0.1 eV of the edge.", "Coordinates of k are in the reciprocal axes of the conventional cell."], "caution": "The crystal's structure or ground state is in some doubt; see the notes after the results.", "structure": {"cell": {"a": 3.801, "c": 9.056}, "sites": [["In", "2d", "1/3", "2/3", 0.1964], ["S", "1a", 0, 0, 0], ["S", "2d", "1/3", "2/3", 0.669]], "relaxed_in": "r²SCAN+rVV10", "starting_structure": "a calculated one from the Alexandria database"}, "values": {"electron_mass_mₑ": 0.32, "electron_masses_by_direction_mₑ": {"in the ab plane": 0.28, "along c": 0.43}, "electron_density_of_states_mass_mₑ": 0.71, "effective_density_of_conduction_states_at_300_K_per_cm3": 1.5e+19, "conduction_bottom_at": "M", "distance_to_the_next_conduction_band_eV": 2.95, "hole_mass_mₑ": 0.9, "hole_masses_by_direction_mₑ": {"in the ab plane": 2.2, "along c": 0.42}, "hole_density_of_states_mass_mₑ": 6.1, "effective_density_of_valence_states_at_300_K_per_cm3": 3.8e+20, "valence_top_at": "near k = (0.13, 0.13, 0)", "distance_to_the_next_valence_band_eV": 0.17}, "ground_state": {"method": "r²SCAN+rVV10", "program": "dft", "energy_above_hull_meV_per_atom": 34, "magnetic_order": "none"}, "notes_on_the_results": {"notes": ["The remaining notes are on the crystal's structure and ground state.", "The crystal lies 34 meV per atom above another structure of this formula, a measured one (COD 4000813) in space group I4_1/amd.", "At its size, the gap in r²SCAN+rVV10 is typically 20 to 40% too narrow, by our tests, and can be under half the real one."]}, "run_times": {"this_property": ["r²SCAN+rVV10 single point with band energies, 2 runs (5 atoms, 243 k-points): 5 s (bands at 1 k-point) and 9 s (bands at 68 k-points) on 4 vCPUs (AMD EPYC).", "r²SCAN+rVV10 single point with band energies, 4 runs (5 atoms, 243 k-points): from 6 s (bands at 270 k-points) to 7 s (bands at 320 k-points) on 16 vCPUs (AMD EPYC), summing to 26 s.", "BoltzTraP2, band interpolation and Boltzmann transport (5 atoms, 6 bands, 553 irreducible k-points): 9 s on 4 vCPUs (AMD EPYC).", "Together these used 8.5 vCPU-minutes."]}}